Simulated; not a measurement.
{"formula": "CuN3", "space_group": "I4_1/amd", "property": "relaxed structure and ground state", "method": {"name": "B3LYP", "program": "dft", "in_general": "The crystal is relaxed with density functional theory in a plane-wave PAW code, using B3LYP, a hybrid functional that was fitted to molecules, with a fifth of exact exchange, with spin. DFT starts from a learned potential's guess (PET-MAD or PET-OMat) where that lies near the starting structure, and from the starting structure too where the guess goes far. A few collinear magnetic orders are tried wherever a moment survives, and the relaxation keeps the starting symmetry unless such an order lowers it. All this is at 0 K, for perfectly ordered crystals, without zero-point energy, spin–orbit coupling, a Hubbard U or long-range dispersion forces. Here r²SCAN relaxes each crystal first and searches its magnetic orders. B3LYP then relaxes it again on a coarser k-mesh, and its energy is corrected to the usual mesh by the change that r²SCAN shows between the two. In HSE06, where we tested it, that leaves an error of about 2 meV per atom in an insulator, and up to 20 in a metal. Where both functionals give a crystal no moments and a gap of over 0.15 eV, and r²SCAN shows that the coarser mesh displaces its structure, that is corrected in the same way."}, "values": {"volume_Å3_per_atom": 24.3, "density_g_per_cm3": 1.8, "formation_energy_eV_per_atom": 0.614, "band_gap_eV": 4.05, "least_direct_gap_eV": 4.05, "magnetic_order": "none"}, "structure": {"origin_choice": 2, "cell": {"a": 11.554, "c": 5.824}, "sites": [["Cu", "8c", 0, 0, 0], ["N", "8d", 0, 0, 0.5], ["N", "16h", 0, 0.0278, 0.6913]], "relaxed_in": "B3LYP", "starting_structure": "a measured one from the Crystallography Open Database", "before_relaxation": {"space_group": "I4_1/a", "origin_choice": 2, "cell": {"a": 8.653, "c": 5.594}, "sites": [["Cu", "8c", 0, 0, 0], ["N", "8d", 0, 0, 0.5], ["N", "16f", 0.077, 0.077, 0.375]]}}, "measured": ["The calculation began from the structure of COD 2310148 (Wilsdorf, Acta Crystallographica, 1948, doi:10.1107/S0365110X48000314)."], "notes_on_the_results": {"notes": ["Relaxed CuN₃: space group I4_1/amd, 16 atoms in the primitive cell, 24.30 Å³ per atom, 1.80 g/cm³", "The crystal began in space group I4_1/a with 16 atoms in the primitive cell, and ended within 0.03 Å of this higher symmetry.", "Neighbours: Cu has 2 N at 1.83 Å (180° apart). N1 has 2 N at 1.16 Å (180° apart). N2 has 1 N at 1.16 Å and 1 Cu at 1.83 Å (N–N–Cu 154°).", "The strongest bonds, judged by their lengths, form chains, and the shortest contact between those is Cu–N at 3.88 Å.", "DFT ends in this structure both from the starting structure and from a learned potential's guess.", "Formation energy: 0.614 eV per atom, from fcc Cu (space group Fm-3m) and N₂ molecules.", "Magnetism: no moments.", "r²SCAN had relaxed the crystal to 12.61 Å³ per atom.", "The first relaxation, in r²SCAN, removed the written distortion, so B3LYP began without it.", "Band gap (B3LYP): 4.05 eV, direct, at Γ. On this structure r²SCAN's gap is 2.60 eV, and direct."]}, "run_times": {"this_calculation": ["The learned potential PET-MAD, first guess at the structure, which DFT may not use (16 atoms): 13 s on 4 vCPUs (Intel Xeon).", "r²SCAN single point, 4 runs (16 atoms): from 6 s (24 k-points) to 22 s (45 k-points, spin-polarised) on 4 vCPUs, summing to 56 s.", "r²SCAN relaxation, 3 runs (16 atoms): from 33 s (32 k-points, 9 steps) to 39 s (45 k-points, 11 steps) on 4 vCPUs (AMD EPYC), summing to 1.8 min.", "r²SCAN relaxation (16 atoms, 256 k-points, 2 steps): 6 s on 16 vCPUs (AMD EPYC).", "B3LYP relaxation, 2 runs (16 atoms): 75 s (24 k-points, 2 steps) and 17 min (45 k-points, 32 steps) on 16 vCPUs (AMD EPYC).", "r²SCAN single point with band energies, 2 runs (16 atoms, 24 k-points): 8 s (bands at 3 k-points) and 17 s (bands at 34 k-points) on 4 vCPUs (AMD EPYC).", "B3LYP single point (16 atoms, 24 k-points): 19 s on 16 vCPUs (AMD EPYC).", "Together these used 5.1 vCPU-hours."]}}